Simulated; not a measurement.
{"formula": "YBi7Ti6O24", "space_group": "P1", "property": "refractive index and optical absorption", "method": {"name": "r²SCAN with spin–orbit coupling, by independent particles, with the shift that would give HSE06's gap without the coupling, and without excitons, local fields or phonons", "program": "dft", "known_error": "In our tests it missed 15 measured gaps of compounds of Tl, Pb or Bi by 0.4 eV on average, mostly too low, and eight refractive indices were 4% too high."}, "notes": ["Each transition is smeared by 0.1 eV, which limits how well an onset is placed.", "The onsets share the error of HSE06's gap. In our tests on 25 oxides of early transition metals to which it gave 2 to 4 eV, HSE06 missed the measured gap, mostly an edge of absorption, by 0.4 eV on average, and was usually too wide."], "values": {"refractive_index_at_long_wavelengths": 2.37, "electronic_permittivity": 5.63, "refractive_index_at_589_nm": 2.46, "refractive_index_at_589_nm_by_polarisation": {"at 3° from b": 2.44, "nearly perpendicular to the ab plane": 2.45, "at 3° from a": 2.5}, "birefringence_at_long_wavelengths": 0.052, "birefringence_at_589_nm": 0.062, "abbe_number": 21, "onset_of_direct_absorption_at_1_per_μm_eV": 4.07, "onset_above_band_gap_eV": 0.52, "onset_of_direct_absorption_at_10_per_μm_eV": 4.37, "direct_absorption_at_589_nm_per_μm": 0, "efficiency_of_an_ideal_solar_cell_0.5_μm_thick_by_direct_absorption_percent": 0.0}, "structure": {"cell": {"a": 5.376, "b": 5.434, "c": 16.879, "alpha": 80.74, "beta": 89.97, "gamma": 89.63}, "sites": [["Y", "1a", 0.0004, -0.0004, 0.0001], ["Bi", "1a", 0.0031, 0.1528, 0.7384], ["Bi", "1a", 0.0151, 0.8895, 0.2868], ["Bi", "1a", 0.4695, 0.3913, 0.2865], ["Bi", "1a", 0.4803, 0.6511, 0.737], ["Bi", "1a", 0.4812, 0.496, 0.0061], ["Bi", "1a", 0.5097, 0.7985, 0.441], ["Bi", "1a", 0.9759, 0.297, 0.4407], ["Ti", "1a", 0.4987, 0.8991, 0.1249], ["Ti", "1a", 0.496, 0.167, 0.6124], ["Ti", "1a", 0.4981, 0.0245, 0.8804], ["Ti", "1a", 0.979, 0.5262, 0.881], ["Ti", "1a", 0.9836, 0.3949, 0.1244], ["Ti", "1a", 0.9854, 0.6673, 0.6123], ["O", "1a", 0.0588, 0.3339, 0.2295], ["O", "1a", 0.0566, 0.5403, 0.7667], ["O", "1a", 0.1868, 0.7741, 0.9059], ["O", "1a", 0.1949, 0.6782, 0.0869], ["O", "1a", 0.2138, 0.3686, 0.6328], ["O", "1a", 0.2334, 0.5689, 0.3679], ["O", "1a", 0.2486, 0.0692, 0.3676], ["O", "1a", 0.2649, 0.8692, 0.6322], ["O", "1a", 0.2684, 0.1682, 0.0901], ["O", "1a", 0.2681, 0.2589, 0.9034], ["O", "1a", 0.4205, 0.0412, 0.766], ["O", "1a", 0.4232, 0.8295, 0.2304], ["O", "1a", 0.5322, 0.2167, 0.5093], ["O", "1a", 0.5817, 0.9156, 0.9947], ["O", "1a", 0.6801, 0.5737, 0.1242], ["O", "1a", 0.6821, 0.7023, 0.8637], ["O", "1a", 0.7289, 0.3995, 0.6488], ["O", "1a", 0.7331, 0.5703, 0.3676], ["O", "1a", 0.7498, 0.8982, 0.6498], ["O", "1a", 0.7502, 0.0702, 0.3682], ["O", "1a", 0.7893, 0.0787, 0.1233], ["O", "1a", 0.7889, 0.201, 0.8668], ["O", "1a", 0.909, 0.415, 0.9946], ["O", "1a", 0.9475, 0.7187, 0.5093]], "relaxed_in": "r²SCAN", "starting_structure": "a guess, made by putting other elements into another crystal's structure, and relaxing or resizing it with learned potentials"}, "ground_state": {"method": "r²SCAN", "program": "dft", "energy_above_hull_meV_per_atom": 1, "magnetic_order": "none"}, "notes_on_the_results": {"notes": ["Every transition is moved up by 1.11 eV, which without the coupling would make the least direct gap 3.94 eV, as in HSE06. The coupling narrows r²SCAN's least direct gap by 0.10 eV, to 2.73 eV, which the shift makes 3.84 eV. It narrows r²SCAN's band gap by 0.10 eV, and the same change turns the 3.65 eV in HSE06 into 3.55 eV.", "The polarisations' onsets lie close together: their spread, from where one reaches 1 per μm to where all do, is 0.06 eV.", "Up to 11 eV, the mean ε₂, smoothed by 0.1 eV, has peaks of 9.4 at 5.9 eV and 7.3 at 8.9 eV.", "Without the coupling, by the same functional and shift, absorption would reach 1 per μm at 4.25 eV, which is 0.60 eV above its band gap of 3.65 eV; the spread between polarisations would be 0.11 eV; the index at 589 nm would be 2.42; the Abbe number would be 23.3; a film's efficiency would be 0.0%.", "HSE06's own gap with the coupling is 3.25 eV, where this spectrum takes 3.55.", "The remaining notes are on the crystal's structure and ground state.", "Without spin–orbit coupling, a wide gap in r²SCAN of an oxide of Bi is typically within about 10% of the measured edge of absorption."]}, "run_times": {"this_property": ["r²SCAN single point, 2 runs (38 atoms): 24 s (24 k-points) and 52 s (84 k-points) on 16 vCPUs (AMD EPYC).", "HSE06 single point with band energies (38 atoms, 30 k-points, bands at 7 k-points): 91 s on 32 vCPUs (AMD EPYC).", "r²SCAN+SOC single point with band energies (38 atoms, 24 k-points, with a search for the band edges over many further k-points): 59 s on 16 vCPUs (AMD EPYC).", "r²SCAN+SOC single point with independent-particle optics (38 atoms, 30 k-points, 240-point k-mesh for the optics, 616 bands): 23 min on 16 vCPUs (AMD EPYC).", "r²SCAN single point with independent-particle optics, 2 runs (38 atoms, 308 bands): 89 s (40 k-points, 20-point k-mesh for the optics, k·p interpolation between the k-points) and 4.5 min (30 k-points, 240-point k-mesh for the optics) on 16 vCPUs (AMD EPYC).", "Together these used 9.0 vCPU-hours."]}}